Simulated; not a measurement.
{"film": "hydrogenated amorphous silicon nitride (SiN:H) with 20% H", "guest": "Au", "charge": "+1", "method": "Plane-wave PAW DFT in our DFT code, at Γ, in fixed periodic cells with one added atom of the guest. Many starts were proposed by a learned potential, and r²SCAN found every structure here, with a cutoff of 330 eV, coarse grids and a held total spin. Energies are single points at those structures, with a free spin and the program's search for lower electronic states, in r²SCAN, r²SCAN+rVV10 and PBEsol at 570 eV, and in HSE06 and DD-PBE0 at 510 eV. (The cutoffs are smooth, and the program's warnings quote their upper ends, 10% higher.) Another method may prefer another site, spin or path than r²SCAN's. DD-PBE0 is PBE0 with 1/ε∞ of exact exchange, here 0.28. A full shell with a wide gap was tested for a magnetic state only in r²SCAN. There is no spin–orbit coupling, and no thermal or zero-point term. A cell's highest filled and lowest empty Kohn–Sham levels are given where they lie at the guest, shifted for its images, which can put them outside the gap.", "cells": "The film is modelled by 5 periodic cells, with no surface, which were chosen from 12 for a low energy and a wide gap. Each was built from chosen groups, with no dangling bond, by Wooten, Winer and Weaire's bond switching on our own rough springs, at a chosen 2.5 g/cm³, so its chemistry is assumed, and a deposited film has more defects. The learned potential PET-MAD-S 1.6 then relaxed each, with or without a brief anneal, and kept whichever of 40 or more local disturbances lowered it, and r²SCAN+rVV10 relaxed it to zero stress. This record uses 4 of them. Once relaxed, the fourth has one twofold N.", "check_against_measurements": "This has only loose comparisons. r²SCAN's barrier of Cu⁺ is 31% over a tracer's 1.1 eV in a CVD nitride with 16% H (Gupta et al., Appl. Phys. Lett., 1992, where the charge is our assumption). Na⁺'s is nine times a fit to flat-band shifts, whose prefactor is too low for a hop in the bulk. In the method's main check, which it missed, singly charged ions' barriers in SiO₂ and As₂Se₃ were about a quarter too low.", "known_errors": "Cells' barriers scatter by a median 21% of their mean. A missed chain leaves a barrier too high, and a missed site too low. Searched twice as hard from another seed, 11 barriers under 2.8 eV moved by a mean of 7% (37% at worst). Higher ones are usually too high: 11 moved by a mean of 12% (39% at worst), mostly downwards. The RPA, at r²SCAN's structures, differed from 113 full shells' barriers by a mean of 4%, and VASP's r²SCAN from 14 barriers by 1%. In cells four times as large, 9 barriers at charge +1 moved by a mean of 1.4%, and 3 other saddles weren't found again. Real films have rarer and deeper traps, and other defects, than a few small cells do.", "film_alone": {"atoms_in_a_cell": {"Si": 44, "N": 62, "H": 26}, "density_g_per_cm3": 2.55, "r²SCAN_permittivity_at_Γ_as_a_median_of_three_cells": {"static": 6.71, "optical": 3.53}, "gap_at_Γ_eV": {"r²SCAN": 4.3, "r²SCAN+rVV10": 4.19, "PBEsol": 3.71, "HSE06": 5.17, "DD-PBE0": 6.19}, "flaws_summed_over_these_cells": {"N with 4 bonds": 1, "N with 2 bonds": 1}}, "definitions": "A cell's barrier is the highest top on the lowest chain of hops found that takes the guest from its lowest site to a site at least 10 Å away, and counts from the lowest site. The search, in r²SCAN, pulled the guest from the low sites in many directions, ran elastic bands between some of them, converged the saddles that mattered, and relaxed to both sides of each. The other methods were run only at the first site and r²SCAN's one or two highest tops, so they can miss their own highest. It's that atom's own barrier, with no field and no other defect. The charge is the whole cell's, and the barrier has no correction for its images. The film's strain energy is that of its atoms as they stand, with the guest taken away, over the untouched film. Its lasting change compares the last site with the first, each emptied and relaxed. Two of the film's atoms count as bonded up to 0.33 Å over their covalent radii's sum, unless both are Si, Ge, B or P and they share two or more N, O or C neighbours. A bond is listed as broken or made only if their distance also changes by over 0.5 Å, and a metal's contacts with metals, Si or Ge aren't listed.", "this_charge's_mean_energy_over_the_stablest_at_mid-gap_eV": {"r²SCAN": 0.37, "HSE06": 0.0}, "mean_barrier_eV": {"r²SCAN": 2.26, "r²SCAN+rVV10": 2.26, "PBEsol": 2.19, "HSE06": 2.18, "DD-PBE0": 2.18}, "methods_spread_percent_of_r²SCAN's": 4, "methods_agree_on_the_cells'_order": true, "rates": {"about": "log₁₀ of the rate a second of such a move, from each method's mean barrier, with an assumed prefactor of 10¹³ a second, no field, and the film and the charge unchanged. An error of 0.2 eV is 1.5 powers of ten at 400 °C.", "100 °C": {"r²SCAN": -17.5, "r²SCAN+rVV10": -17.5, "PBEsol": -16.6, "HSE06": -16.4, "DD-PBE0": -16.4, "r²SCAN's_slowest_and_fastest_cells": [-23.1, -12.6]}, "400 °C": {"r²SCAN": -3.9, "r²SCAN+rVV10": -3.9, "PBEsol": -3.4, "HSE06": -3.3, "DD-PBE0": -3.3, "r²SCAN's_slowest_and_fastest_cells": [-7.0, -1.2]}}, "by_cell": {"cell 1": {"search": "5 paths that a learned potential proposed, 271 pulls (15 of them drawing together atoms of the film that had lost a bond) and 22 bands met 78 sites and 24 converged saddles, in 8,188 force calls, of which the last 4,035 gained little or nothing.", "barrier_eV": {"r²SCAN": 1.91, "r²SCAN+rVV10": 1.94, "PBEsol": 1.99, "HSE06": 1.98, "DD-PBE0": 2.0}, "r²SCAN": {"lowest_site": {"film's_bonds_changed": {"broken": {"Si–H": 2}, "made": {"N–H": 1}}, "neighbours_Å": "H 1.67, Si 2.37, Si 2.44, N 2.58", "guest's_Bader_charge_e": -0.75, "cell's_moment_μB": 0, "lowest_empty_level": {"over_the_film's_valence_edge_eV": 2.52, "share_on_the_guest": 0.25}, "film's_strain_energy_eV": 5.13, "atoms_within_3.6_Å_of_the_guest_xyz": "H -1.11 1.23 0.23; Si 1.47 -1.80 -0.47; Si 1.26 1.00 1.83; N -1.22 -0.91 -2.08; H -2.44 0.57 0.82; H -1.39 -1.79 -1.59; H -0.24 -1.72 2.29; H 2.06 0.54 -2.08; H -0.97 1.61 -2.49; N 0.49 2.53 1.92; N 3.09 -1.18 -0.24; Si 0.23 -1.32 -3.08; N 1.00 -2.49 -2.05; N 1.28 -3.12 0.64; N 2.95 1.24 1.35; Si -2.80 -0.12 -2.09; N 2.88 1.08 -1.75; H 0.37 3.42 -0.84; Si 3.53 0.50 -0.11"}, "highest_top": {"distance_from_the_lowest_site_Å": 0.8, "film's_bonds_changed_since_then": {"broken": {"N–H": 1}, "made": {"Si–H": 1}}, "neighbours_Å": "H 1.57, H 1.77, H 2.01, Si 2.43", "guest's_Bader_charge_e": -0.18, "cell's_moment_μB": 0, "lowest_empty_level": {"over_the_film's_valence_edge_eV": 1.36, "share_on_the_guest": 0.23}, "film's_strain_energy_eV": 4.03, "atoms_within_3.6_Å_of_the_guest_xyz": "H -0.84 1.33 -0.13; H 1.02 -0.51 -1.36; H 0.12 -1.47 1.36; H -2.27 0.39 0.26; Si 1.57 1.30 1.33; Si 1.85 -1.78 -1.39; N 0.73 2.75 1.24; Si 1.19 -2.56 1.45; H -1.18 -1.75 -2.43; N -1.04 -0.89 -2.97; N -3.20 0.77 0.37; N 1.63 0.59 2.85; N 1.52 -2.97 -0.20; N 3.16 1.35 0.63"}, "hops": [{"top_eV": 1.49, "neighbours_at_the_top_Å": "H 1.64, H 1.88, Si 2.38, Si 2.47", "next_site_eV": 1.03, "neighbours_there_Å": "H 1.59, H 1.67, Si 2.46", "guest_moves_Å": 0.3, "film's_largest_move_Å": 1.7}, {"top_eV": 1.91, "neighbours_at_the_top_Å": "H 1.57, H 1.77, H 2.01, Si 2.43", "next_site_eV": 0.9, "neighbours_there_Å": "H 1.56, H 1.79, Si 2.39", "guest_moves_Å": 2.1, "film's_largest_move_Å": 1.6, "lesser_sites_passed": 1}, {"top_eV": 1.21, "top_is": "the highest point of a pull or a band, as no saddle converged", "neighbours_at_the_top_Å": "H 1.60, N 2.24", "next_site_eV": 0.87, "neighbours_there_Å": "H 1.68, N 2.12", "guest_moves_Å": 0.9, "film's_largest_move_Å": 1.5}, {"top_eV": 1.53, "neighbours_at_the_top_Å": "H 2.27, N 2.27", "next_site_eV": 0.71, "neighbours_there_Å": "N 2.12, N 2.14", "guest_moves_Å": 3.5, "film's_largest_move_Å": 1.1, "lesser_sites_passed": 2}, {"top_eV": 1.8, "neighbours_at_the_top_Å": "H 1.56, H 2.27, N 2.37, Si 2.39", "next_site_eV": 0.92, "neighbours_there_Å": "H 1.57, N 2.04", "guest_moves_Å": 2.6, "film's_largest_move_Å": 1.9, "lesser_sites_passed": 1}, {"top_eV": 1.6, "neighbours_at_the_top_Å": "H 1.76, H 2.00, N 2.07", "next_site_eV": 0.3, "neighbours_there_Å": "N 2.11, N 2.21", "guest_moves_Å": 5.6, "film's_largest_move_Å": 1.8, "lesser_sites_passed": 5}], "film's_bonds_changed_at_the_end": {"broken": {"N–H": 1}, "made": {"Si–H": 2}}, "lasting_change_in_the_film_eV": -3.28}}, "cell 2": {"search": "4 paths that a learned potential proposed, 186 pulls (15 of them drawing together atoms of the film that had lost a bond) and 19 bands met 96 sites and 22 converged saddles, in 7,493 force calls, of which the last 3,901 gained little or nothing.", "barrier_eV": {"r²SCAN": 1.9, "r²SCAN+rVV10": 1.93, "PBEsol": 1.88, "HSE06": 1.71, "DD-PBE0": 1.7}, "r²SCAN": {"lowest_site": {"film's_bonds_changed": {"broken": {"Si–H": 1}, "made": {"N–H": 1}}, "neighbours_Å": "Si 2.29, N 2.38", "guest's_Bader_charge_e": -0.57, "cell's_moment_μB": 0, "film's_strain_energy_eV": 2.94, "atoms_within_3.6_Å_of_the_guest_xyz": "Si 1.38 0.61 -1.72; H 1.28 0.79 1.80; N -0.72 -1.74 1.46; H 1.83 -1.93 0.92; H 0.10 -2.30 1.72; N 2.38 -0.82 -1.50; N -2.66 -1.24 -0.17; Si -1.81 -2.62 0.39; Si 2.53 -2.09 -0.34; N -3.01 1.49 0.13; N 1.67 1.02 2.75; Si -3.26 -0.02 0.91; Si -1.43 -1.10 2.93; N 0.58 0.88 -3.29; H 1.46 3.08 0.75; N -2.47 0.16 2.46; N -2.53 0.27 -2.54"}, "highest_top": {"distance_from_the_lowest_site_Å": 10.4, "film's_bonds_changed_since_then": {"broken": {"N–H": 1}, "made": {"Si–H": 1}}, "neighbours_Å": "N 2.13, N 2.51, N 2.56", "guest's_Bader_charge_e": 0.35, "cell's_moment_μB": 0, "lowest_empty_level": {"over_the_film's_valence_edge_eV": 1.79, "share_on_the_guest": 0.41}, "film's_strain_energy_eV": 0.74, "atoms_within_3.6_Å_of_the_guest_xyz": "N 1.08 -0.71 -1.69; N -2.33 0.58 -0.73; H -1.25 1.96 1.01; N -0.77 2.43 0.24; H 2.06 -0.58 -1.47; H 1.86 -1.04 1.61; Si -1.64 2.06 -1.23; H 2.06 2.05 0.31; H -2.61 -0.06 -1.47; Si 0.58 0.63 -2.87; N -0.61 1.82 -2.52; Si 0.64 -2.49 -1.94; H -0.83 -2.37 -2.07; H -0.02 -2.22 2.38; H -2.06 -2.32 1.23; H -1.61 -0.10 3.00; N 2.06 -0.87 2.60; H 0.42 -3.56 0.09"}, "hops": [{"top_eV": 1.69, "neighbours_at_the_top_Å": "H 1.60, N 2.66", "next_site_eV": 0.79, "neighbours_there_Å": "N 2.11, N 2.18", "guest_moves_Å": 3.4, "film's_largest_move_Å": 2.7, "lesser_sites_passed": 2}, {"top_eV": 1.3, "neighbours_at_the_top_Å": "N 2.06, N 2.34, N 2.58", "next_site_eV": 0.77, "neighbours_there_Å": "N 2.03, N 2.04", "guest_moves_Å": 1.7, "film's_largest_move_Å": 1.0, "lesser_sites_passed": 1}, {"top_eV": 1.63, "neighbours_at_the_top_Å": "H 1.79, N 2.08, N 2.40", "next_site_eV": 0.52, "neighbours_there_Å": "H 1.62, N 2.10", "guest_moves_Å": 1.5, "film's_largest_move_Å": 2.3}, {"top_eV": 1.12, "neighbours_at_the_top_Å": "H 1.55, N 2.31", "next_site_eV": 0.22, "neighbours_there_Å": "H 2.10, Si 2.35, N 2.48", "guest_moves_Å": 0.5, "film's_largest_move_Å": 2.2}, {"top_eV": 1.19, "neighbours_at_the_top_Å": "H 1.57, Si 2.39", "next_site_eV": 0.62, "neighbours_there_Å": "H 1.61, N 2.14", "guest_moves_Å": 1.6, "film's_largest_move_Å": 2.2}, {"top_eV": 1.9, "neighbours_at_the_top_Å": "N 2.13, N 2.51, N 2.56", "next_site_eV": 1.47, "neighbours_there_Å": "H 2.04, N 2.13, N 2.22", "guest_moves_Å": 3.2, "film's_largest_move_Å": 1.3, "lesser_sites_passed": 4}], "film's_bonds_changed_at_the_end": {"broken": {"N–H": 1}, "made": {"Si–H": 1}}, "lasting_change_in_the_film_eV": -2.28}}, "cell 3": {"search": "6 paths that a learned potential proposed, 421 pulls (53 of them drawing together atoms of the film that had lost a bond) and 14 bands met 154 sites and 55 converged saddles, in 14,475 force calls, of which the last 4,248 gained little or nothing.", "barrier_eV": {"r²SCAN": 2.56, "r²SCAN+rVV10": 2.47, "PBEsol": 2.08, "HSE06": 2.53, "DD-PBE0": 2.53}, "r²SCAN": {"lowest_site": {"film's_bonds_changed": {"broken": {"Si–N": 2, "Si–H": 2, "N–H": 1}, "made": {"Si–N": 2, "Si–H": 1, "N–H": 2}}, "neighbours_Å": "Si 2.28", "guest's_Bader_charge_e": -0.65, "cell's_moment_μB": 0, "film's_strain_energy_eV": 2.38, "atoms_within_3.6_Å_of_the_guest_xyz": "Si 0.95 -2.08 0.00; H 0.01 2.23 -1.40; H -1.32 -0.78 -2.38; H 2.13 1.11 1.69; H -2.14 1.00 2.19; N 0.08 -3.01 1.23; N 0.36 3.10 -1.00; N 2.65 -1.96 0.35; N 0.94 -2.87 -1.57; N -2.46 -1.67 1.72; Si -1.01 -2.36 2.42; H -0.55 1.83 3.00"}, "highest_top": {"distance_from_the_lowest_site_Å": 6.1, "film's_bonds_changed_since_then": {"broken": {"Si–N": 2, "Si–H": 1, "N–H": 2}, "made": {"Si–N": 2, "Si–H": 2, "N–H": 1}}, "neighbours_Å": "N 2.09, N 2.42, N 2.52, Si 2.55, N 2.62, Si 2.66", "guest's_Bader_charge_e": 0.28, "cell's_moment_μB": 0, "lowest_empty_level": {"over_the_film's_valence_edge_eV": 2.3, "share_on_the_guest": 0.29}, "film's_strain_energy_eV": 0.68, "atoms_within_3.6_Å_of_the_guest_xyz": "N -1.65 1.20 0.47; H -1.71 0.91 1.45; N 1.76 -0.30 1.64; N 2.17 -0.07 -1.26; Si 2.44 0.68 0.32; N -0.22 -2.35 -1.15; Si 1.20 -1.51 -1.83; H -1.09 -1.14 2.14; N -2.54 -1.15 -0.08; H 2.12 -1.26 1.65; Si -2.89 0.45 -0.60; H 0.05 -3.04 -0.45; N 2.00 2.40 0.39; Si -2.00 -2.18 -1.37; Si -2.48 -1.34 1.64; N 0.58 1.75 2.69; N -2.27 1.15 -2.07; N 0.38 -0.66 -3.20; Si -1.21 0.15 -3.05; Si -1.97 2.87 0.58; Si 0.86 3.06 1.56"}, "hops": [{"top_eV": 2.06, "neighbours_at_the_top_Å": "H 1.55, Si 2.29, N 2.34, Si 2.40", "next_site_eV": 0.36, "neighbours_there_Å": "Si 2.25, H 2.26", "guest_moves_Å": 2.4, "film's_largest_move_Å": 2.8, "lesser_sites_passed": 2}, {"top_eV": 2.33, "neighbours_at_the_top_Å": "H 1.63, Si 2.28, N 2.36", "next_site_eV": 0.7, "neighbours_there_Å": "H 1.54, N 2.10, N 2.20, Si 2.29", "guest_moves_Å": 0.7, "film's_largest_move_Å": 3.0, "lesser_sites_passed": 1}, {"top_eV": 2.4, "neighbours_at_the_top_Å": "H 1.74, H 2.24, Si 2.34", "next_site_eV": 0.96, "neighbours_there_Å": "N 2.26, Si 2.28", "guest_moves_Å": 4.4, "film's_largest_move_Å": 2.8, "lesser_sites_passed": 8}, {"top_eV": 2.24, "neighbours_at_the_top_Å": "H 1.84, N 2.10", "next_site_eV": 1.54, "neighbours_there_Å": "N 2.09, N 2.11, H 2.18, Si 2.48", "guest_moves_Å": 2.4, "film's_largest_move_Å": 2.1, "lesser_sites_passed": 2}, {"top_eV": 2.56, "neighbours_at_the_top_Å": "N 2.09, N 2.42, N 2.52, Si 2.55, N 2.62, Si 2.66", "next_site_eV": 1.55, "neighbours_there_Å": "N 2.06, N 2.16, Si 2.63", "guest_moves_Å": 2.9, "film's_largest_move_Å": 0.7, "lesser_sites_passed": 1}, {"top_eV": 2.43, "neighbours_at_the_top_Å": "H 1.74, N 2.36", "next_site_eV": 1.2, "neighbours_there_Å": "H 1.72, H 2.00, N 2.19", "guest_moves_Å": 4.0, "film's_largest_move_Å": 1.7, "lesser_sites_passed": 2}], "film's_bonds_changed_at_the_end": {"broken": {"Si–N": 2, "Si–H": 1, "N–H": 2}, "made": {"Si–N": 2, "Si–H": 2, "N–H": 1}}, "lasting_change_in_the_film_eV": -1.58}}, "cell 4": {"search": "5 paths that a learned potential proposed, 285 pulls (10 of them drawing together atoms of the film that had lost a bond) and 13 bands met 112 sites and 43 converged saddles, in 10,008 force calls, of which the last 3,632 gained little or nothing.", "barrier_eV": {"r²SCAN": 2.67, "r²SCAN+rVV10": 2.71, "PBEsol": 2.81, "HSE06": 2.5, "DD-PBE0": 2.5}, "r²SCAN": {"lowest_site": {"film's_bonds_changed": {"broken": {"Si–H": 1}, "made": {"N–H": 1}}, "neighbours_Å": "N 2.19, Si 2.22", "guest's_Bader_charge_e": -0.73, "cell's_moment_μB": 0, "film's_strain_energy_eV": 2.23, "atoms_within_3.6_Å_of_the_guest_xyz": "N -1.10 1.19 1.47; Si 1.52 -1.35 -0.89; H 0.82 1.67 -1.82; Si 0.42 0.65 2.56; Si -2.56 0.18 1.08; N 2.11 0.66 1.94; N -2.99 -0.10 -0.64; N -2.21 -1.32 1.81; N 3.08 -0.85 -0.23; N 0.53 1.55 -2.79; N -1.24 -0.59 -3.00; H -1.62 2.64 -1.13; N 1.64 -1.20 -2.63; Si -1.15 2.93 1.10; N 1.38 -3.02 -0.42; Si 0.40 -0.11 -3.36; N -0.98 3.20 -0.55; N -0.07 -0.81 3.40; Si -2.60 0.26 -2.34; Si 3.07 -0.79 1.51; Si -0.93 -2.11 2.66"}, "highest_top": {"distance_from_the_lowest_site_Å": 9.2, "film's_bonds_changed_since_then": {"broken": {"N–H": 1}, "made": {"Si–H": 1}}, "neighbours_Å": "H 2.24, N 2.25, N 2.56", "guest's_Bader_charge_e": 0.38, "cell's_moment_μB": 0, "lowest_empty_level": {"over_the_film's_valence_edge_eV": 1.35, "share_on_the_guest": 0.51}, "film's_strain_energy_eV": 0.88, "atoms_within_3.6_Å_of_the_guest_xyz": "H 2.21 -0.13 -0.36; N 0.17 -0.79 2.10; H 0.93 -0.11 2.24; N -2.06 -1.38 -0.65; H -1.96 -0.98 -1.58; N 0.69 -2.76 0.08; Si -1.01 -2.84 -0.59; Si 0.94 -2.34 1.79; N -2.34 -1.02 2.50"}, "hops": [{"top_eV": 2.34, "neighbours_at_the_top_Å": "N 2.18, Si 2.22, Si 2.66", "next_site_eV": 1.08, "neighbours_there_Å": "N 2.16, Si 2.21, Si 2.65", "guest_moves_Å": 0.1, "film's_largest_move_Å": 2.2, "lesser_sites_passed": 1}, {"top_eV": 2.46, "neighbours_at_the_top_Å": "H 1.80, N 2.23, Si 2.24", "next_site_eV": 0.59, "neighbours_there_Å": "N 2.02, N 2.10", "guest_moves_Å": 3.9, "film's_largest_move_Å": 2.4, "lesser_sites_passed": 3}, {"top_eV": 2.64, "neighbours_at_the_top_Å": "H 1.95, N 2.03, Si 2.50", "next_site_eV": 1.33, "neighbours_there_Å": "N 2.09, N 2.10, Si 2.54", "guest_moves_Å": 3.7, "film's_largest_move_Å": 1.9, "lesser_sites_passed": 3}, {"top_eV": 2.24, "neighbours_at_the_top_Å": "N 2.11", "next_site_eV": 1.21, "neighbours_there_Å": "H 1.56, N 2.20", "guest_moves_Å": 2.7, "film's_largest_move_Å": 3.8, "lesser_sites_passed": 2}, {"top_eV": 2.42, "neighbours_at_the_top_Å": "H 1.54", "next_site_eV": 1.18, "neighbours_there_Å": "H 1.55, N 2.31, Si 2.48", "guest_moves_Å": 3.0, "film's_largest_move_Å": 2.6, "lesser_sites_passed": 2}, {"top_eV": 2.67, "neighbours_at_the_top_Å": "H 2.24, N 2.25, N 2.56", "next_site_eV": 2.1, "neighbours_there_Å": "N 2.05, N 2.07, N 2.65", "guest_moves_Å": 2.5, "film's_largest_move_Å": 1.9, "lesser_sites_passed": 2}], "film's_bonds_changed_at_the_end": {"broken": {"N–H": 1}, "made": {"Si–H": 1}}, "lasting_change_in_the_film_eV": -0.99}}}, "doubts": ["Some of these results are doubtful; see the notes after them."], "notes_on_the_results": {"doubts": ["At the lowest site in cell 4, the guest binds to or undoes a flaw of the cell's own (N with 2 bonds), which may hold some of the charge, and may be rarer in a real film."]}, "run_times": ["further relaxations at one charge, in r²SCAN at the searches' cutoff, in our DFT code, 4 runs (133 atoms): 59 to 67 s each on one H100.", "a stretch of the search for hops, in r²SCAN at the searches' cutoff, in our DFT code, 8 runs (133 atoms): 376 to 1,026 s each on one H100.", "searches for saddles and their ends with a learned potential, and not DFT, 8 runs (133 atoms): 112 to 263 s each on one shared H100.", "saddles from proposed paths, in r²SCAN at the searches' cutoff, in our DFT code, 4 runs (133 atoms): 66 to 135 s each on one H100.", "bands that could complete a lower chain, in r²SCAN at the searches' cutoff, in our DFT code, 3 runs (133 atoms): 38 to 54 s each on one H100.", "single points in r²SCAN, with the search for lower states, in our DFT code, 16 runs (132 to 133 atoms): 48 to 845 s each on 8 vCPUs (AMD EPYC 9755, Intel Xeon Platinum 8259CL).", "single points in r²SCAN, then r²SCAN+rVV10, then PBEsol, with the search for lower states, in our DFT code, 11 runs (133 atoms): 93 to 165 s each on 8 vCPUs (AMD EPYC 9755).", "single points in HSE06, then DD-PBE0, with the search for lower states, in our DFT code, 11 runs (133 atoms): 14 to 29 s each on one H100.", "relaxations of the film with the guest taken out, in r²SCAN at the searches' cutoff, in our DFT code, 4 runs (132 atoms): 162 to 209 s each on 4 vCPUs (AMD EPYC 9755)."]}